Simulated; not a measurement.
{"formula": "SrSeO3", "space_group": "Pnma", "property": "orbital make-up of the electronic states", "method": {"name": "r²SCAN, with Löwdin's projections of the states", "program": "our DFT code", "known_error": "In our tests on 61 crystals, our DFT code and VASP agreed within 0.05 eV on a centre and 1 point on a share nine times in ten, but another choice of orbitals often changes a share by 10 to 60% of itself, and typically moves a centre by 0.1 eV, or by 0.3 for an early metal's d and 0.7 for a metal's p."}, "notes": ["Our DFT code projects the states on free atoms' orbitals, made orthogonal by Löwdin's method, and our own script averages over energy, so counts and shares are approximate.", "A shell's centre is the mean energy of the middle 80% of its filled states, over all its element's atoms, and its marks are the means around their 10% and 90% points. Its count includes its share of the bonds, so a formally empty shell has one too.", "What a shell has below the lowest energy that is counted, as in the 2s bands of N, O and F, is left out, so its count can be short.", "Energies are from the valence-band top, and states are counted down to −12 eV. A shell may have gaps between its marks, so its centre is a mean and needn't be a level. Weight in a distant band can pull a mark far out, and the centre too.", "The shares of the highest filled and the lowest empty state are means over any states that are degenerate with them. Those within 0.3 eV can differ, since a flatter band nearby can outweigh that state.", "The rest of the states lies in shells that aren't named, such as most elements' outer s, or in no orbital, as between the atoms. Most metals' empty p shells aren't projected on, so their neighbours' counts and shares take in part of that weight.", "The empty d shell of Sr is projected on for the shares, and not for the counts.", "The d shell of Sr is wide enough to take in part of the neighbours' states, so its weight in the filled states can be too high.", "These states are calculated without spin–orbit coupling, which would split Se 4p.", "The remaining notes are on the crystal's structure and ground state.", "The gap in r²SCAN is typically 20 to 30% too narrow, by our tests."], "structure": {"cell": {"a": 12.519, "b": 5.475, "c": 4.467}, "sites": [["Sr", "4c", 0.1498, 0.25, 0.0279], ["Se", "4c", 0.421, 0.25, 0.9983], ["O", "4c", 0.4452, 0.25, 0.6241], ["O", "8d", 0.1647, 0.5103, 0.5331]], "relaxed_in": "r²SCAN", "starting_structure": "a calculated one from the Materials Project"}, "values": {"filled_shells": {"Se 4p": {"electrons_per_atom": 2.1, "centre_eV": -4.69, "lower_mark_eV": -6.3, "upper_mark_eV": -1.2}, "O 2p": {"electrons_per_atom": 5.0, "centre_eV": -2.32, "lower_mark_eV": -5.5, "upper_mark_eV": -0.6}}, "shares_within_0.3_eV_of_the_valence_band_top_percent": {"O 2p": 69, "Se 4p": 15, "Sr 4d": 4, "the rest": 12}, "shares_within_0.3_eV_of_the_conduction_band_bottom_percent": {"Se 4p": 45, "O 2p": 28, "Sr 4d": 9, "the rest": 17}, "shares_of_the_highest_filled_state_percent": {"O 2p": 68, "Se 4p": 16, "Sr 4d": 3, "the rest": 12}, "shares_of_the_lowest_empty_state_percent": {"Se 4p": 45, "O 2p": 28, "Sr 4d": 9, "the rest": 17}}, "ground_state": {"method": "r²SCAN", "program": "our DFT code", "energy_above_hull_meV_per_atom": 0, "magnetic_order": "none"}, "run_times": {"this_property": ["Our DFT code, r²SCAN single point with density of states, 2 runs (20 atoms, 90 k-points, 650-point k-mesh for the density of states): 20 to 24 s each on 16 vCPUs (AMD EPYC).", "Of these, the runs added for the analysis of the shells (methods run: r²SCAN) used 5.3 vCPU-minutes.", "Of these, the runs added for the analysis of the band edges (methods run: r²SCAN) used 6.4 vCPU-minutes.", "A calculation may also rest on runs that weren't added for it."]}}